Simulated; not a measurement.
{"formula": "Sc2W4Al3C3", "space_group": "C2/c", "property": "electric field gradients and quadrupole couplings", "method": {"name": "r²SCAN", "program": "dft", "known_error": "In our tests on 74 crystals, 83 quadrupole couplings of various elements lay typically 10% from the measured ones, and within 25% four times in five, though small ones can be far off."}, "notes": ["The gradients are for atoms at rest. Vzz is the tensor's principal value of largest size. A coupling is the size of eQVzz/h, for the isotope's tabulated quadrupole moment Q (Stone, IAEA, INDC(NDS)-0833, 2021). A site's number counts its element's sites in the structure's order.", "Spin–orbit coupling is left out, which can move the gradients at and beside W. In our tests it moved some heavy elements' by next to nothing, and Bi's in Bi₂Se₃ by over half.", "We haven't compared a gradient at W1 and W2 with measurement, so the known error doesn't cover it."], "caution": "Some of these results are doubtful; see the notes after them.", "values": {"sites": {"Sc": {"Vzz_1e21_V_per_m2": 1.51, "asymmetry": 0.92, "isotope": "45Sc", "quadrupole_coupling_size_MHz": 8.01, "highest_NQR_line_MHz": 1.56}, "W1": {"Vzz_1e21_V_per_m2": 4.91, "asymmetry": 0.9}, "W2": {"Vzz_1e21_V_per_m2": 5.19, "asymmetry": 0.84}, "Al1": {"Vzz_1e21_V_per_m2": -3.17, "asymmetry": 0.54, "Vzz_axis": "at 89° to its shortest bond (to Al)", "isotope": "27Al", "quadrupole_coupling_size_MHz": 11.2, "highest_NQR_line_MHz": 3.21}, "Al2": {"Vzz_1e21_V_per_m2": -3.29, "asymmetry": 0.6, "Vzz_axis": "at 89° to its shortest bond (to Al)", "isotope": "27Al", "quadrupole_coupling_size_MHz": 11.7, "highest_NQR_line_MHz": 3.3}, "C1": {"Vzz_1e21_V_per_m2": 1.33, "asymmetry": 0.43}, "C2": {"Vzz_1e21_V_per_m2": -1.08, "asymmetry": 0.45}}}, "structure": {"cell": {"a": 9.296, "b": 5.375, "c": 13.955, "beta": 103.47}, "sites": [["Sc", "8f", 0.0411, 0.0806, 0.8881], ["W", "8f", 0.11, 0.4045, 0.0796], ["W", "8f", 0.2286, 0.4222, 0.4206], ["Al", "4e", 0, 0.4288, 0.25], ["Al", "8f", 0.2421, 0.1542, 0.2516], ["C", "4c", 0.25, 0.25, 0], ["C", "8f", 0.0841, 0.2516, 0.4999]], "relaxed_in": "r²SCAN", "starting_structure": "a calculated one from the Open Quantum Materials Database"}, "ground_state": {"method": "r²SCAN", "program": "dft", "energy_above_hull_meV_per_atom": 0, "magnetic_order": "none"}, "notes_on_the_results": {"notes": ["By Löwdin's projections, Al1's p orbital along the axis of Vzz holds 1.01 electrons, and the two across it 0.75 each on average; Al2's p orbital along the axis of Vzz holds 1.01 electrons, and the two across it 0.75 each on average. These counts move charge from anions to cations, so they compare only between sites with like neighbours, and to about 0.03 electron. In our tests such counts followed large changes of a gradient, but not always those of about 10%.", "At Sc, W1, W2, C1 and C2, a coarser mesh of k-points may change the gradient by up to a quarter, or by 0.04 × 10²¹ V/m² where it is small.", "Where the asymmetry is near 1, Vzz's sign and axis say little."]}, "run_times": {"this_property": ["r²SCAN single point with electric field gradients, 2 runs (24 atoms): 19 s (300 k-points) and 31 s (576 k-points) on 16 vCPUs (AMD EPYC).", "r²SCAN single point (24 atoms, 300 k-points): 37 s on 16 vCPUs (AMD EPYC).", "Together these used 23 vCPU-minutes."]}}